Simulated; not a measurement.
{"formula": "K2Hf2S5", "space_group": "C2/c", "property": "spin–orbit splittings at the band edges", "method": {"name": "r²SCAN with spin–orbit coupling", "program": "dft", "known_error": "In our tests on 11 semiconductors with no atom heavier than tellurium, r²SCAN's split-off energies were typically 5% under the measured ones (in Carrier and Wei, arXiv:cond-mat/0403409), while its gaps are usually too narrow, and its spin splittings have had only one test against measurement (Sakano et al., arXiv:1205.3005)."}, "notes": ["The bands, and so the gap, were made self-consistent with spin–orbit coupling, with no atom moved.", "The crystal has an inversion, which with time reversal keeps every level twofold, so no band's spins are split.", "Coordinates of k are in the reciprocal axes of the conventional cell.", "The remaining notes are on the crystal's structure and ground state.", "The gap in r²SCAN+rVV10 is typically 20 to 30% too narrow, by our tests."], "values": {"r²SCAN_gap_without_the_coupling_eV": 2.46, "r²SCAN_gap_with_the_coupling_eV": 2.44, "valence_top_at": "Γ", "conduction_bottom_at": "zone-boundary point k = (1, 0, 0)", "valence_spin_splitting_meV": 0, "valence_spin_splitting_coefficient_α_eV_Å": 0, "conduction_spin_splitting_meV": 0, "conduction_spin_splitting_coefficient_α_eV_Å": 0}, "structure": {"cell": {"a": 10.89, "b": 7.382, "c": 12.106, "beta": 107.18}, "sites": [["K", "8f", 0.2078, 0.1597, 0.3111], ["Hf", "8f", 0.0919, 0.3366, 0.9414], ["S", "4e", 0, 0.8155, 0.25], ["S", "8f", 0.0253, 0.3753, 0.1172], ["S", "8f", 0.1992, 0.0422, 0.0394]], "relaxed_in": "r²SCAN+rVV10", "starting_structure": "a calculated one from the Open Quantum Materials Database"}, "ground_state": {"method": "r²SCAN+rVV10", "program": "dft", "energy_above_hull_meV_per_atom": 50, "magnetic_order": "none"}, "notes_on_the_results": {"notes": ["Without the coupling, neither edge is a threefold level that lies clear of the other bands, so no split-off energy is given."]}, "run_times": {"this_property": ["r²SCAN single point, 2 runs (18 atoms): 9 s (24 k-points) and 61 s (96 k-points) on 4 vCPUs.", "r²SCAN single point with band energies, 2 runs (18 atoms, 24 k-points): 15 s (bands at 10 k-points) and 37 s (bands at 51 k-points) on 4 vCPUs (AMD EPYC).", "r²SCAN+SOC single point with band energies (18 atoms, 24 k-points, with a search for the band edges over many further k-points): 76 s on 16 vCPUs (Intel Xeon).", "Together these used 28 vCPU-minutes."]}}